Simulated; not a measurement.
{"formula": "SrS", "space_group": "Fm-3m", "property": "point defect", "of": {"defect": "P on S's site"}, "method": {"name": "HSE06 supercell at one k-point, with the atoms held where r²SCAN+rVV10 left them after a search in PBEsol, and corrected for its size", "program": "VASP 6.6.1, with our DFT code for the band gap and the permittivities, and pydefect 0.10.1 for the correction", "known_error": "Only two deep acceptors' levels were checked, which were 0.06 and 0.13 eV deeper than measured."}, "notes": ["Charges from +3 to −1 were calculated, in a supercell of 54 atoms whose images lie 12.8 Å apart. There, at one mean-value k-point, away from Γ, VASP relaxed 18 defect structures with PBEsol, and then, with r²SCAN+rVV10, the best at each charge that the defect held. A relaxation stops, often at its first step in the second functional, once it is predicted to gain under 4 meV more in the first or 8 meV in the second, and that gain is counted. One that runs out of steps may have up to 50 meV left. The size correction (after Kumagai and Oba) uses a static permittivity of 10.2.", "The remaining notes are on the crystal's structure and ground state.", "The gap in r²SCAN+rVV10 is typically 20 to 30% too narrow, by our tests."], "caution": "Some of these results are doubtful; see the notes after them.", "values": {"host_band_gap_eV": 3.45, "stable_charges": [3, 0, -1], "further_charges_may_be_stable": true, "transition_levels": [{"charges": "+3/0", "above_valence_band_eV": 0.6, "below_conduction_band_eV": 2.85}, {"charges": "0/-1", "above_valence_band_eV": 1.6, "below_conduction_band_eV": 1.85}]}, "structure": {"cell": {"a": 6.016}, "sites": [["Sr", "4a", 0, 0, 0], ["S", "4b", 0.5, 0.5, 0.5]], "relaxed_in": "r²SCAN+rVV10", "starting_structure": "a measured one from the Crystallography Open Database"}, "ground_state": {"method": "r²SCAN+rVV10", "program": "our DFT code", "energy_above_hull_meV_per_atom": 0, "magnetic_order": "none"}, "notes_on_the_results": {"notes": ["VASP then ran HSE06 on five of the defect's structures and on the perfect cell, with the atoms held. Those are the states that were stable in r²SCAN or might become so, and the hybrid hasn't tested any other charge. The valence-band top is the perfect cell's highest level, moved by r²SCAN's step from its k-point to the true top, and the gap of 3.4 eV is HSE06's by our DFT code.", "As the Fermi level rises through the gap, the defect's charge goes from +3 to 0, then −1. (+3/0) lies 0.60 eV above the valence-band top and 2.85 eV below the conduction-band bottom. It takes more than one electron at once (negative U), and there the charge +2 lies 0.18 eV higher and +1 lies 0.02 eV higher. (0/−1) lies 1.60 eV above the valence-band top and 1.85 eV below the conduction-band bottom.", "Counting from the valence-band top, the study from r²SCAN+rVV10's energies, in the same gap, has (+3/+1) at 0.35 eV; (+1/0) at 0.62 eV; (0/−1) at 1.62 eV.", "At a charge of −1, it has 6 Sr at 2.97 Å, where S had 6 Sr at 3.01 Å. At a charge of 0, with one unpaired electron and 76% of the atoms' spin on one P, it has 6 Sr at 3.05 Å, where S had 6 Sr at 3.01 Å. At a charge of +3, it has 2 S at 2.17 Å and 3 Sr at 2.75 to 3.00 Å, where S had 6 Sr at 3.01 Å (of which 3 Sr are now 4.55 to 5.03 Å away), and lies 2.2 Å off the site, and one Sr atom has moved 0.8 Å away from the defect's site.", "At a charge of +3 it has moved so far that it is really an interstitial beside a vacancy. Only the nearest neighbours are listed, so longer bonds may be left out.", "HSE06 often makes so wide a gap too narrow, by a few tenths of an eV or, in the widest, by over 2 eV, so levels may lie further from one edge or both than is given, and one just inside the true gap may be missed."]}, "run_times": {"this_property": ["Our DFT code, r²SCAN single point, 2 runs (2 atoms): 4 s (9×9×9 k-mesh) and 6 s (6×6×6 k-mesh) on 4 vCPUs (AMD EPYC).", "Our DFT code, r²SCAN single point with band energies, 3 runs (2 atoms): from 4 s (6×6×6 k-mesh, bands at 46 k-points) to 4 s (7×7×7 k-mesh, bands at 4 k-points) on 4 vCPUs (AMD EPYC), summing to 12 s.", "Our DFT code, HSE06 single point (2 atoms, 6×6×6 k-mesh): 4 s on 16 vCPUs (AMD EPYC).", "Our DFT code, r²SCAN DFPT Γ-point phonons, permittivity and Born charges with their ground state (2 atoms, 6×6×6 k-mesh, further k-points of its own for the field's response): 7 s on 4 vCPUs (AMD EPYC).", "pydefect, finite-size charge corrections, 24 runs: 2 to 3 s each on 4 vCPUs, summing to 63 s.", "Its runs, timed or not, include those on the perfect crystal, and the semilocal search for the defect's structures."]}}